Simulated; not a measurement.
{"formula": "Hg2PaCl5", "space_group": "I4/mmm", "property": "relaxed structure and formation energy", "method": {"name": "r²SCAN+rVV10", "program": "dft", "known_error": "On compounds of Pa to Cm in our tests, with or without rVV10, it missed over 50 measured formation enthalpies by 0.07 to 0.08 eV per atom and 147 volumes by 2.2% on average. Its competing phases and elements may have used any of our builds. Put on one zero, their energies agreed within 0.13 meV per atom in nine of ten, but about one magnetic run in fifty ended in another state."}, "notes": ["The values with spin–orbit coupling rest on a further run, with no atom moved and the spins started along c. All the others leave it out. With Pa to Cm we haven't tested the coupling's effect on the formation energy against measurement, and it can differ much between functionals and between programs.", "The hull is built from a list of measured and predicted phases of these elements, in the same method. Most of those were relaxed by a learned potential and then loosely by DFT, which in a few left the potential's cell as it was.", "In our tests the cohesive energies of Th to Cm missed by up to 1 eV per atom.", "The states at the Fermi level are averaged over about 0.1 eV.", "A label such as Cl1 counts that element's sites, in the structure's order.", "Our list of phases has no other structure of this formula, so none was compared.", "Few compounds of Pa have been made, so a missing competing phase is likelier than usual.", "A partly filled 5f shell has several states in r²SCAN, and a calculation can end in one that is up to 0.1 eV per atom above the lowest, with another gap and another ranking of the magnetic orders.", "The moments on protactinium are the spins alone, without the orbital moment, which opposes the spin and is usually as large or larger. The real moments on protactinium, and their order, may be quite different, or they may vanish.", "Protactinium has no stable isotope, so this crystal is radioactive.", "r²SCAN+rVV10 can give a metal moments that are too large, or that the real one lacks, and can choose the wrong order."], "caution": "Some of these results are doubtful; see the notes after them.", "values": {"formation_energy_eV_per_atom": -1.555, "energy_above_hull_meV_per_atom": 67, "cohesive_energy_eV_per_atom": 3.42, "band_gap_eV": 0.0, "states_at_fermi_level_per_eV_per_atom": 0.65, "unenhanced_sommerfeld_coefficient_mJ_per_K2_per_mol_of_atoms": 1.52, "density_g_per_cm3": 5.32, "volume_Å3_per_atom": 31.58, "magnetic_order": "ferromagnetic", "kind_of_order_is_decided_in_this_method": false, "net_moment_μB_per_formula_unit": 0.6, "formation_energy_with_spin_orbit_eV_per_atom": -1.55, "band_gap_with_spin_orbit_eV": 0.0, "states_at_fermi_level_with_spin_orbit_per_eV_per_atom": 0.64, "dimensions_of_bonding": 1, "is_polar": false, "nearest_neighbours_Å": {"Pa–Cl": 2.54, "Hg–Hg": 2.75}, "neighbours": {"Hg": "2 Hg at 2.75 Å (180° apart)", "Pa": "6 Cl (4 at 2.54 and 2 at 2.75 Å) [PaCl₆ octahedron]", "Cl1": "2 Pa at 2.75 Å (180° apart)", "Cl2": "1 Pa at 2.54 Å"}, "lowest_mixture_of_other_formulas": [{"formula": "Hg3PaCl6", "space_group": "C2/m", "share_of_atoms": 0.625, "formation_energy_eV_per_atom": -1.447, "structure_is_by_analogy": true}, {"formula": "PaCl4", "space_group": "I4_1/amd", "share_of_atoms": 0.312, "formation_energy_eV_per_atom": -2.295, "structure_is_from": "the Materials Project"}, {"formula": "Hg", "share_of_atoms": 0.062}], "energy_above_that_mixture_meV_per_atom": 67}, "structure": {"cell": {"a": 9.589, "c": 5.495}, "sites": [["Hg", "4d", 0, 0.5, 0.25], ["Pa", "2a", 0, 0, 0], ["Cl", "2b", 0, 0, 0.5], ["Cl", "8h", 0.1872, 0.1872, 0]], "relaxed_in": "r²SCAN+rVV10", "before_relaxation": {"source": "a calculated one from the Alexandria database", "space_group": "I4/mmm", "cell": {"a": 10.677, "c": 5.557}, "sites": [["Hg", "4d", 0, 0.5, 0.25], ["Pa", "2a", 0, 0, 0], ["Cl", "2b", 0, 0, 0.5], ["Cl", "8h", 0.1676, 0.1676, 0]]}}, "notes_on_the_results": {"notes": ["DFT reaches this structure both by itself and after a learned potential has taken the relaxation's first steps. No distortion of lower symmetry was looked for, except any that an order of spins or orbitals brings, so the crystal may be unstable against one.", "Through its 6 Cl, Pa shares corners with 2 Pa (Pa–Cl–Pa 180°). That count leaves out Hg.", "The strongest bonds, judged by their lengths, form chains, and the shortest contact between those is Cl–Cl at 3.23 Å.", "The formation energy is relative to solid Hg, tetragonal Pa and Cl₂ molecules.", "The magnetic order is undecided, since the lowest states are too close to rank with confidence.", "r²SCAN puts the filled 5f levels of protactinium too high and the empty ones too low, which can close a gap, and then makes its magnetic order unreliable. Such salts are usually insulators, so the real crystal may well have a gap."]}, "run_times": {"relaxation_and_ground_state": ["The learned potential PET-MAD, first guess at the structure, which DFT may not use (8 atoms): 9 s on 4 vCPUs (AMD EPYC).", "r²SCAN+rVV10 single point, 12 runs (8 atoms): from 6 s (108 k-points, light settings) to 28 s (81 k-points, spin-polarised, light settings) on 4 vCPUs, summing to 2.8 min.", "r²SCAN+rVV10 single point, 7 runs (spin-polarised, light settings): from 6 s (16 atoms, 54 k-points) to 26 s (16 atoms, 108 k-points) on 16 vCPUs, summing to 92 s.", "r²SCAN+rVV10 relaxation, 5 runs (spin-polarised): from 7 s (8 atoms, 45 k-points, 5 steps) to 56 s (8 atoms, 160 k-points, 6 steps) on 16 vCPUs (Intel Xeon), summing to 2.0 min.", "r²SCAN+rVV10 single point (8 atoms, 81 k-points, spin-polarised, light settings): 19 s on 4 vCPUs (AMD EPYC).", "r²SCAN+rVV10 single point with band energies (8 atoms, 360 k-points, bands at 94 k-points, spin-polarised): 22 s on 16 vCPUs (Intel Xeon).", "r²SCAN+rVV10 single point with density of states (8 atoms, 81 k-points, 648-point k-mesh for the density of states, spin-polarised): 14 s on 16 vCPUs (Intel Xeon).", "r²SCAN+rVV10+SOC single point with density of states (8 atoms, 81 k-points, 648-point k-mesh for the density of states): 29 s on 16 vCPUs (Intel Xeon).", "Together these used 88 vCPU-minutes."]}}